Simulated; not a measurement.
{"formula": "Ti2GeSi", "space_group": "P2_1/m", "property": "vacancy", "of": {"defect": "Ge vacancy", "charge": 0}, "method": {"name": "r²SCAN supercell, relaxed in a fixed cell", "program": "dft", "known_error": "In 25 pure metals the vacancy's energy was 0.3 eV from the measured one on average and up to 1.1 eV off; no alloy or metallic compound was checked, and of magnetic compounds only two oxides, whose O vacancies were 0.3 and 0.9 eV too high."}, "notes": ["It is in a supercell of 64 atoms that repeats every 10.1 Å."], "caution": "Some of these results are doubtful; see the notes after them.", "structure": {"cell": {"a": 5.04, "b": 3.675, "c": 6.623, "beta": 90.23}, "sites": [["Ti", "2e", 0.126, 0.25, 0.1672], ["Ti", "2e", 0.3637, 0.25, 0.6872], ["Ge", "2e", 0.8379, 0.25, 0.5505], ["Si", "2e", 0.6421, 0.25, 0.043]], "relaxed_in": "r²SCAN", "starting_structure": "an ordered model of a disordered alloy, made by putting other elements into a structure from the Materials Project or the Crystallography Open Database and relaxing it with the learned potential PET-OMat"}, "values": {"formation_energy_with_its_atom_put_in_its_element_eV": 2.25, "the_same_with_no_atom_moved_eV": 2.51, "element_as": "Ge (space group Fd-3m)", "change_of_net_moment_muB": null}, "ground_state": {"method": "r²SCAN", "program": "dft", "energy_above_hull_meV_per_atom": 15, "magnetic_order": "none"}, "notes_on_the_results": {"notes": ["Relaxing moves the nearest atoms: 2 Ge by 0.20 Å inwards on average; 7 Ti by under 0.01 Å on average.", "A learned potential (PET-OMat) gave DFT its first guess, and found no other low minimum by pushing the atoms around this vacancy.", "It came out with a moment of 1.2 μB, which isn't settled, since r²SCAN gives false moments to some non-magnetic metals.", "The crystal lies above a mixture that has elemental Ge, so Ge's chemical potential in it may be above the element's, which would raise the energy by as much."]}, "run_times": {"this_property": ["The learned potential PET-OMat, relaxations of a supercell with a vacancy (63 atoms, 1 defect position): 24 s on 16 vCPUs (AMD EPYC).", "r²SCAN relaxation in a fixed cell, 3 runs (18 k-points, 4 steps): from 46 s (63 atoms) to 2.1 min (63 atoms, spin-polarised) on 16 vCPUs (AMD EPYC), summing to 3.8 min.", "r²SCAN single point, 5 runs: from 13 s (8 atoms, 1,152 k-points) to 7.0 min (63 atoms, 144 k-points, spin-polarised) on 16 vCPUs, summing to 12 min.", "r²SCAN single point (8 atoms, 144 k-points): 8 s on 4 vCPUs (AMD EPYC).", "Together these used 4.3 vCPU-hours.", "Its runs, timed or not, include those on the perfect crystal, but not any shared ones behind its element's energy."]}}